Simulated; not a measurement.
{"formula": "TiO2", "space_group": "I4_1/amd", "property": "a dopant's or impurity's charge states, levels and formation energy", "of": {"defect": "Bi on Ti's site"}, "series": ["Guests on Ti's site in TiO2 (I4_1/amd)", "Bi on Ti's site in different crystals"], "results": {"r²SCAN": {"method": {"name": "r²SCAN supercell at one k-point, searched from several starting structures in PBEsol, corrected for its size, and set against HSE06's band edges, with the energies of the states that are stable or nearly so from a larger supercell of 144 atoms", "program": "VASP 6.6.1 for the supercells and the alignment of the band edges, and our DFT code for the host's permittivities, gap in HSE06 and competing phases, with our own scripts for the search, the relaxations and the size correction", "known_error": "As it's run here, 16 levels of single donors were 0.12 eV from measured ones on average, or 39% of their mean depth. It gave no value for 4 more, which may be the harder ones. The tests of the method as it's run here weren't blind: the calculation, and our rules for which values count, were refined after results on those cases had been seen, though nothing was fitted to them. With earlier builds and no larger supercell, a blind test missed our pass mark on 20 donors, whose depths were 0.15 eV from measured ones on average (75% of the mean depth). Formation energies were checked only for 8 interstitial 3d metals in Si, and were 0.43 eV (16%) from measured ones on average, and mostly too low.", "formation_energies": "They are VASP's, all lowered by 0.14 eV, which is our DFT code's difference from it on single points at a charge of +1, each with its own elements. That is because VASP's PAW files here are lighter. At a charge of −1 the shifted energy still lies about 0.14 eV below our DFT code's."}, "values": {"host_band_gap_in_HSE06_eV": 3.63, "stable_charges": [1, -1], "transition_levels": [{"charges": "+1/-1", "above_valence_band_eV": 2.45, "below_conduction_band_eV": 1.18}], "formation_energy_with_fermi_level_at_valence_band_top_eV": {"+1": -0.23, "0": 2.39, "-1": 4.68}, "formation_energy_with_fermi_level_in_mid_gap_eV": 1.58, "growth_for_these_energies": {"favours_the_defect": "most", "chemical_potentials_from_elements_at_0_K_eV": {"Bi": -1.79, "Ti": -7.8}, "in_equilibrium_with": ["O₂ gas at 1000 K and 1 bar", "solid Bi₂Ti₄O₁₁ from the Materials Project"]}, "capture_of_a_carrier": {"charge_before": -1, "captures": "hole", "zero_phonon_line_eV": 2.28, "relaxation_energy_eV": 0.73, "mean_phonon_energy_meV": 76, "huang_rhys_factor": 9.5, "classical_barrier_to_nonradiative_capture_eV": 0.84, "emission_peak_if_radiative_eV": 1.56, "emission_width_at_300_K_eV": 0.58}}, "bader_charges": {"method": "Bader's partition of r²SCAN's density in our DFT code, on VASP's structures and spins, in units of e. They are usually much smaller than formal charges.", "by_the_cell's_charge": {"+1": {"guest": 2.75, "atom_that_it_replaces": 2.37, "nearest_neighbours": [{"element": "O", "count": 6, "mean_charge": -1.17, "in_the_perfect_crystal": -1.19}]}, "−1": {"guest": 2.12, "atom_that_it_replaces": 2.37, "nearest_neighbours": [{"element": "O", "count": 6, "mean_charge": -1.19, "in_the_perfect_crystal": -1.19}]}}}, "second_code": {"method": "Our DFT code repeated the stable states in r²SCAN as single points on VASP's structures and spins, with its own PAW files and its own energies of the elements. It then searched each for a lower electronic state, with the spin free and the atoms held. The structures, the band edges, any change in a larger supercell and any hydrogen-like estimate are taken from the first calculation, so those aren't checked.", "levels_above_valence_band": {"(+1/−1)": {"VASP_eV": 2.45, "dft_eV": 2.52, "difference_as_percent_of_the_gap": 1.9}}, "formation_energy_from_the_elements_in_mid_gap": {"VASP_eV": 7.74, "dft_eV": 7.6, "difference_as_percent": -1.8}, "search_by_charge": {"+1": "It found no state more than 0.05 eV lower.", "−1": "It found no state more than 0.05 eV lower."}}, "g0w0": {"method": "Our DFT code ran G₀W₀ from r²SCAN, without spin–orbit coupling, on the host's own cell, with a k-mesh of 4×4×4, and on the defect's closed shells, with the supercell's 72 sites and one k-point. A closed shell's quasiparticle gives the level with the atoms held, and our own code corrects that for the cell's size, taking its charge as a point. VASP's energy of the relaxation that follows is added where an electron leaves, and subtracted where one arrives. A level that takes several electrons at once is the mean of its steps. These levels weren't converged in the cell's size or checked against measurements, and a d or f level can depend strongly on the functional from which G₀W₀ starts.", "host's_gap_eV": 3.52, "levels": {"(+1/−1)": {"r²SCAN's_level_as_percent_of_HSE06's_gap": 68, "G₀W₀'s_level_above_its_valence_band_eV": 2.31, "as_percent_of_its_gap": 66, "steps": [{"from_charge": 1, "to_charge": 0, "G₀W₀'s_level_with_the_atoms_held_eV": 3.44, "r²SCAN's_relaxation_energy_eV": 0.83, "change_in_a_larger_supercell_eV": -0.03}, {"from_charge": -1, "to_charge": 0, "G₀W₀'s_level_with_the_atoms_held_eV": 1.29, "r²SCAN's_relaxation_energy_eV": 0.72, "change_in_a_larger_supercell_eV": 0.02}]}}}}, "HSE06": {"method": {"name": "HSE06 supercell at one k-point, with the atoms relaxed from where r²SCAN left them after a search in PBEsol, and corrected for its size, with r²SCAN's changes of energy in a larger supercell of 144 atoms", "program": "Our DFT code, after the semilocal runs in VASP 6.6.1, with our own scripts for the search, the relaxations and the size correction", "known_error": "As it's run here, 19 levels of single donors were 0.10 eV from measured ones on average, or 32% of their mean depth. It gave no value for 1 more, which may be the harder ones. The tests of the method as it's run here weren't blind: the calculation, and our rules for which values count, were refined after results on those cases had been seen, though nothing was fitted to them. With an earlier build of VASP, no larger supercell and the atoms held, a blind test missed our pass mark on 20 donors, whose depths were 0.13 eV from measured ones on average (59% of the mean depth)."}, "values": {"host_band_gap_eV": 3.67, "stable_charges": [1, -1], "transition_levels": [{"charges": "+1/-1", "above_valence_band_eV": 2.62, "below_conduction_band_eV": 1.05}]}}, "DD-RSH-CAM": {"method": {"name": "DD-RSH-CAM supercell at one k-point, with the atoms relaxed from where r²SCAN left them after a search in PBEsol, and corrected for its size, with r²SCAN's changes of energy in a larger supercell of 144 atoms", "program": "Our DFT code, after the semilocal runs in VASP 6.6.1, with our own scripts for the search, the relaxations and the size correction", "known_error": "As it's run here, 20 levels of single donors were 0.15 eV from measured ones on average, or 50% of their mean depth, and mostly too deep. The tests of the method as it's run here weren't blind: the calculation, and our rules for which values count, were refined after results on those cases had been seen, though nothing was fitted to them. With an earlier build of VASP, no larger supercell and the atoms held, a blind test missed our pass mark on 17 donors, whose depths were 0.19 eV from measured ones on average (79% of the mean depth)."}, "values": {"host_band_gap_eV": 4.66, "stable_charges": [1, -1], "transition_levels": [{"charges": "+1/-1", "above_valence_band_eV": 3.21, "below_conduction_band_eV": 1.45}]}}}, "agreement": "The functionals r²SCAN, HSE06 and DD-RSH-CAM agree that this defect can turn positive (a donor level) or negative (an acceptor level), and that it is stable at a charge of +1 and −1. A level counts here however deep it is, and needn't dope the crystal. The one level that can be compared is (+1/−1): r²SCAN, HSE06 and DD-RSH-CAM put it 67%, 71% and 69% of the way up their gaps, and differ by 4% of the gap. These results aren't independent: the hybrids start from r²SCAN's structures and spins, or from each other's, and try no other charge, and r²SCAN takes HSE06's band edges.", "formation_energy_from_the_elements_in_mid_gap": {"about": "The guest comes from its element at 0 K, and any atom that it replaces returns to its own, so no compound limits their chemical potentials. The Fermi level is in the middle of HSE06's gap, and each method has its own lowest charge there. The elements have r²SCAN's structures and magnetic orders in each method, but for weak moments and moves worth under 0.05 eV, and any change that r²SCAN found in a larger supercell is added in each. Unless it's noted otherwise, the r²SCAN and rev-vdW-DF2 values are VASP's, shifted by our DFT code's difference from it on single points in r²SCAN. The HSE06 value comes from the same code and supercells as its levels, with no dispersion forces. The rev-vdW-DF2 value comes from single points in VASP on r²SCAN's structures and spins, at each charge within 0.5 eV of the lowest in r²SCAN. HSE06's and rev-vdW-DF2's formation energies haven't been checked against measurements. HSE06's value rests on elemental Ti, and a hybrid is poorly suited to a metal with partly filled d bands.", "r²SCAN": {"program": "VASP, shifted towards our DFT code", "charge": 1, "energy_eV": 7.6}, "HSE06": {"program": "our DFT code", "charge": 1, "energy_eV": 7.58, "by_charge_with_fermi_level_at_valence_band_top_eV": {"+1": 5.75, "−1": 10.99}}, "rev-vdW-DF2": {"program": "VASP, shifted towards our DFT code", "charge": 1, "energy_eV": 7.46}, "agreement": {"on_the_sign": "they agree", "spread_eV": 0.14, "spread_as_percent_of_the_mean_size": 2}}, "explaining_quantities": {"about": "These are for the first supercell, and the charges that came out stable, except those whose energy is only an estimate. Each functional relaxes from the last one's structure, and stops once it's predicted to gain under 8 meV more (16 in r²SCAN, after its first step), so distances may be a few hundredths of an Å off its own minimum, or still the last one's. One k-point can split bonds that should be equal, by as much as 6% for a soft centre in a narrow gap, and so a splitting of that size doesn't show a real distortion. A guest's move off its site may be false too. Orbitals are Kohn–Sham ones at the supercell's one k-point, which misses the band edges, and count from that functional's own valence-band top with no correction for the cell's charge, so they aren't transition levels. The nearest atoms needn't all be bonded.", "host_band_edges_on_r²SCAN's_structure_with_the_mean_potentials_aligned": {"r²SCAN": {"valence_band_top_eV": 0.0, "conduction_band_bottom_eV": 2.51}, "HSE06": {"valence_band_top_eV": -0.63, "conduction_band_bottom_eV": 3.0}}, "host_static_permittivity_in_r²SCAN_principal_values": [27.2, 58.1, 58.1], "r²SCAN": {"moments_and_shares": "within VASP's atomic spheres", "nearest_atoms_of_the_replaced_atom_Å": {"O": [1.93, 1.93, 1.93, 1.93, 1.99, 1.99]}, "by_charge": {"+1": {"nearest_atoms_Å": {"O": [2.04, 2.04, 2.04, 2.04, 2.08, 2.08]}, "guest_off_its_site_Å": 0.0, "largest_move_of_a_host_atom_Å": 0.13, "the_cell's_moment_μB": 0, "highest_filled_orbital": {"eV": -0.12, "percent_on_the_guest": 0}, "lowest_empty_orbital": {"eV": 2.51, "percent_on_the_guest": 21}}, "-1": {"no_atom_moved_in_this_functional": true, "nearest_atoms_Å": {"O": [2.17, 2.17, 2.17, 2.17, 2.3, 2.3]}, "guest_off_its_site_Å": 0.0, "largest_move_of_a_host_atom_Å": 0.31, "the_cell's_moment_μB": 0, "highest_filled_orbital": {"eV": 1.24, "percent_on_the_guest": 21}, "lowest_empty_orbital": {"eV": 2.99, "percent_on_the_guest": 0}}}}, "HSE06": {"moments_and_shares": "Hirshfeld's and Voronoi's, in our DFT code", "nearest_atoms_of_the_replaced_atom_Å": {"O": [1.94, 1.94, 1.93, 1.93, 1.98, 1.98]}, "by_charge": {"+1": {"nearest_atoms_Å": {"O": [2.04, 2.04, 2.04, 2.04, 2.06, 2.06]}, "guest_off_its_site_Å": 0.0, "largest_move_of_a_host_atom_Å": 0.13, "the_cell's_moment_μB": 0, "highest_filled_orbital": {"eV": -0.13, "percent_on_the_guest": 0}, "lowest_empty_orbital": {"eV": 3.78, "percent_on_the_guest": 18}}, "-1": {"nearest_atoms_Å": {"O": [2.17, 2.17, 2.18, 2.18, 2.29, 2.3]}, "guest_off_its_site_Å": 0.0, "largest_move_of_a_host_atom_Å": 0.32, "the_cell's_moment_μB": 0, "highest_filled_orbital": {"eV": 1.51, "percent_on_the_guest": 21}, "lowest_empty_orbital": {"eV": 4.17, "percent_on_the_guest": 0}}}}, "DD-RSH-CAM": {"moments_and_shares": "Hirshfeld's and Voronoi's, in our DFT code", "nearest_atoms_of_the_replaced_atom_Å": {"O": [1.94, 1.94, 1.94, 1.94, 1.96, 1.96]}, "by_charge": {"+1": {"nearest_atoms_Å": {"O": [2.03, 2.04, 2.04, 2.04, 2.04, 2.04]}, "guest_off_its_site_Å": 0.0, "largest_move_of_a_host_atom_Å": 0.13, "the_cell's_moment_μB": 0, "highest_filled_orbital": {"eV": -0.14, "percent_on_the_guest": 0}, "lowest_empty_orbital": {"eV": 4.69, "percent_on_the_guest": 20}}, "-1": {"nearest_atoms_Å": {"O": [2.18, 2.18, 2.18, 2.18, 2.29, 2.29]}, "guest_off_its_site_Å": 0.0, "largest_move_of_a_host_atom_Å": 0.33, "the_cell's_moment_μB": 0, "highest_filled_orbital": {"eV": 1.8, "percent_on_the_guest": 23}, "lowest_empty_orbital": {"eV": 5.15, "percent_on_the_guest": 0}}}}}, "structure": {"host": {"relaxed_in": "r²SCAN", "relaxed_by": "our DFT code", "origin_choice": 2, "cell": {"a": 3.778, "c": 9.58}, "sites": [["Ti", "4a", 0, 0.75, 0.125], ["O", "8e", 0, 0.25, 0.0823]], "starting_structure": "a measured one from the Crystallography Open Database"}, "defect_in_r²SCAN": {"supercell_vectors_Å": [[0.0, 0.0, 9.58], [-7.555, 7.555, 0.0], [-9.444, -1.889, 4.79]], "the_16_nearest_atoms_from_the_guest_by_charge_Å": {"+1": [["O", 0.01, -1.98, -0.48], ["O", 1.98, 0.0, 0.48], ["O", -1.98, 0.0, 0.49], ["O", -0.02, 1.99, -0.49], ["O", 0.0, 0.0, -2.08], ["O", 0.0, 0.0, 2.08], ["Ti", 1.97, -0.01, 2.48], ["Ti", 0.01, -1.98, -2.48], ["Ti", -1.98, 0.02, 2.48], ["Ti", -0.02, 1.98, -2.48], ["Ti", 0.01, -3.84, 0.02], ["Ti", 3.84, -0.01, -0.02], ["Ti", -3.85, 0.01, -0.02], ["Ti", -0.01, 3.85, 0.02], ["O", 1.87, 1.91, -2.82], ["O", -1.88, -1.91, -2.81]], "-1": [["O", -2.08, 0.06, 0.6], ["O", 0.0, -2.08, -0.6], ["O", -0.03, 2.08, -0.6], ["O", 2.08, -0.06, 0.61], ["O", 0.0, 0.0, -2.3], ["O", 0.0, 0.0, 2.3], ["Ti", 1.91, -0.02, 2.51], ["Ti", -0.02, 1.91, -2.51], ["Ti", -1.93, 0.01, 2.5], ["Ti", 0.02, -1.93, -2.51], ["Ti", -3.85, 0.02, 0.05], ["Ti", 0.02, -3.85, -0.05], ["Ti", 3.85, -0.02, 0.05], ["Ti", -0.02, 3.85, -0.05], ["O", -1.94, -1.86, 2.82], ["O", 1.86, 1.94, -2.82]]}}}, "notes": {"on all the methods": ["Charges from +1 to −1 were calculated, in a supercell of 72 atoms whose images lie 9.6 Å apart. There, at one mean-value k-point, away from Γ, VASP relaxed 22 defect structures with PBEsol, and then, with r²SCAN, the best at each charge that the defect held. A relaxation stops, often at its first step in the second functional, once it is predicted to gain under 4 meV more in the first or 8 meV in the second (16 after its first step), and that gain is counted. One that runs out of steps may have up to 50 meV left. The size correction (after Kumagai and Oba) uses a static permittivity of 27 to 58 by axis. Of the structures in PBEsol, 12 began from random distortions, at charges of +1, 0 and −1. Where PBEsol left other forms near the best there, the lowest few were relaxed in r²SCAN too. That stage found no clearly lower state that is counted.", "Spin–orbit coupling is left out, and could move a level in the 6p shell of Bi by half an eV or more, though hardly one in its 6s shell.", "Only the nearest neighbours are listed, so longer bonds may be left out.", "Every value leaves out spin–orbit coupling, which in r²SCAN hardly changes the host's gap.", "The host was relaxed with its symmetry kept. On a coarser k-mesh that both codes took, VASP's gap with the supercell's PAW files differs from our DFT code's in HSE06 by −0.082 eV (−2.3%), and in DD-RSH-CAM by −0.095 eV (−2.1%). The conduction-band bottom is set by our DFT code's gap, so depths below it from VASP's cells would change by as much against VASP's own.", "DD-RSH-CAM's share of exact exchange comes from the electronic permittivity in r²SCAN, and wasn't made self-consistent. Fitted to the screening in the random-phase approximation on r²SCAN's bands, its inverse range is 1.39 Å⁻¹.", "The search can still miss a lower structure. In 91 settled defects of a random sample, twelve further random starting structures at each charge that they held lowered the least energy at some Fermi level by over 0.1 eV in 11, in r²SCAN's first supercell. The median of those falls was 0.4 eV (17% of the gap), and the largest 1.9 eV. Counting unstable charges too, 27 of 424 states fell by over 0.1 eV. This record's values include no such further random structures.", "To scale any error here, 0.1 eV is 2.8% of this crystal's gap in HSE06. The tests and other runs of ours that the methods' notes cite mostly used earlier builds of the programs."], "on r²SCAN": ["Aligned by the mean electrostatic potential, HSE06's valence-band top lies 0.63 eV below r²SCAN's, and its conduction-band bottom 0.49 eV above r²SCAN's, whose gap is 2.51 eV with the supercell's settings. Unless it is said below, a deep level stays put while those edges move, so its depth changes by that edge's shift.", "With r²SCAN, VASP also relaxed the states that are stable or nearly so in a larger supercell, of 144 atoms whose images lie 12.2 Å apart, and corrected them likewise. That changed their energies by −0.01 eV at +1, −0.04 eV at 0 and −0.02 eV at −1. The results include those changes, while the structures and the relaxation that follows a capture are the first cell's. Any other charge takes the change of the nearest one that was repeated. Counting from the valence-band top, the first cell alone gave (+1/−1) at 2.45 eV.", "The level (+1/−1) takes more than one electron at once (negative U), and there the charge 0 lies 0.17 eV higher.", "At a charge of +1, it has 6 O at 2.04 to 2.08 Å, where Ti had 6 O at 1.93 to 1.99 Å. At a charge of −1, it has 6 O at 2.17 to 2.30 Å, where Ti had 6 O at 1.93 to 1.99 Å.", "At a charge of −1 the defect can capture a hole from the valence-band top, which frees 2.28 eV. The atoms then move, by 1.4 amu^½ Å in mass-weighted distance, and give 0.73 eV to phonons, so the emission peaks at 1.56 eV. Of that relaxation, 0.26 eV is the correction for the cell's size, mostly for the ions' polarisation beyond it. The motion and its forces are only those within the cell. By the forces that set off that motion, the phonons' mean energy is 76 meV, and so the Huang–Rhys factor is 9.5. That makes the band 0.55 eV wide at half its height in the cold, and 0.58 eV at 300 K. The two states' parabolas cross 0.84 eV up, which is the classical barrier to capture without light. Any error in HSE06's gap passes into these energies. This capture is at the level (0/−1), 2.28 eV above the valence-band top and 1.35 eV below the conduction-band bottom. That isn't among the levels above, since the state at a charge of 0 misses being stable by 0.17 eV where it comes nearest. In that state, with one unpaired electron and 67% of the atoms' spin on one Bi and six O, it has 6 O at 2.10 to 2.20 Å, where Ti had 6 O at 1.93 to 1.99 Å. Stiff modes rule the phonons' mean energy, so the Huang–Rhys factor is a lower bound. The hole is taken from its band's edge, though by this method it first traps itself in this crystal, by 0.35 eV, which would lower the zero-phonon line by as much. In our tests of an earlier version of this method in GaN, emission peaks were 0.15 to 0.9 eV too low, or 4 to 26% of its gap.", "O₂ is taken as no richer than at 1000 K and 1 bar, and all else is at 0 K. With the Fermi level less than 0.23 eV above the valence-band top its energy is below zero, so it would form until it had pushed the Fermi level back.", "In such a compound of Ti, HSE06's gap may be too wide as well as too narrow, and the levels' depths err with it. The edges' error also passes into the formation energies of charged states, and of those with a shallow or localised carrier.", "The chemical potentials rest on energies at 0 K in r²SCAN, by our DFT code, of the elements, the host and any competing phases, each relaxed within its symmetry and searched for lower magnetic states in small cells. Those phases were picked from lists of known and predicted crystals by earlier calculations and learned potentials' estimates, so one may have been missed. Unmeasured cells that seem to be only the host with a little of the guest weren't counted."], "on HSE06": ["Our DFT code then relaxed the perfect cell and three of the defect's structures in HSE06, on the same lattice. The perfect cell's atoms moved by up to 0.01 Å, which gained 0.06 eV, and the defect's structures were given the same moves beforehand. The valence-band top and the gap of 3.67 eV are HSE06's by our DFT code for the crystal's own cell, whose atoms were relaxed likewise, but on a k-mesh and with its symmetry kept. That widened the gap by 0.04 eV.", "At each structure's end our DFT code searched for a lower electronic state, with the net spin free. The atoms were held in that search, so it can miss a state that is lower only once they have moved. For the states that count it found none more than 0.03 eV lower.", "With r²SCAN, VASP also relaxed the states that are stable or nearly so in a larger supercell, of 144 atoms whose images lie 12.2 Å apart, and corrected them likewise. That changed their energies by −0.01 eV at +1, −0.04 eV at 0 and −0.02 eV at −1. HSE06 wasn't run in that cell, and its energies at those charges are given the same changes. Any other charge takes the change of the nearest one that was repeated.", "As the Fermi level rises through the gap, the defect's charge goes from +1 to −1. (+1/−1) lies 2.62 eV above the valence-band top and 1.05 eV below the conduction-band bottom. It takes more than one electron at once (negative U), and there the charge 0 lies 0.30 eV higher.", "Counting from the valence-band top, the study from r²SCAN's energies, in HSE06's gap of 3.63 eV on r²SCAN's structure, has (+1/−1) at 2.45 eV.", "At a charge of +1, it has 6 O at 2.05 Å, where Ti had 6 O at 1.94 to 1.97 Å. At a charge of −1, it has 6 O at 2.17 to 2.30 Å, where Ti had 6 O at 1.94 to 1.97 Å.", "The defect's own relaxation in HSE06 gained 0.02 eV at +1, 0.01 eV at 0 and 0.03 eV at −1.", "The following capture's numbers are only for information, and aren't settled, since one of its two states isn't counted as stable. At a charge of −1 the defect can capture a hole from the valence-band top, which frees 2.32 eV. The atoms then move, by 1.4 amu^½ Å in mass-weighted distance, and give 0.87 eV to phonons, so the emission peaks at 1.45 eV. Of that relaxation, 0.27 eV is the correction for the cell's size, mostly for the ions' polarisation beyond it. The motion and its forces are only those within the cell. By the forces that set off that motion, the phonons' mean energy is 77 meV, and so the Huang–Rhys factor is 11. That makes the band 0.61 eV wide at half its height in the cold, and 0.64 eV at 300 K. The two states' parabolas cross 0.61 eV up, which is the classical barrier to capture without light. Any error in HSE06's gap passes into these energies. This capture is at the level (0/−1), 2.32 eV above the valence-band top and 1.35 eV below the conduction-band bottom. That isn't among the levels above, since the state at a charge of 0 misses being stable by 0.30 eV where it comes nearest. In that state, with one unpaired electron and 43% of the atoms' spin on one Bi and two O, it has 6 O at 2.11 to 2.18 Å, where Ti had 6 O at 1.94 to 1.97 Å.", "In such a compound of Ti, HSE06's gap may be too wide as well as too narrow, and the levels' depths err with it."], "on DD-RSH-CAM": ["Our DFT code then relaxed the perfect cell and three of the defect's structures in DD-RSH-CAM, on the same lattice. The perfect cell's atoms moved by up to 0.02 Å, which gained 0.19 eV, and the defect's structures were given the same moves beforehand. The valence-band top and the gap of 4.66 eV are DD-RSH-CAM's by our DFT code for the crystal's own cell, whose atoms were relaxed likewise, but on a k-mesh and with its symmetry kept. That widened the gap by 0.09 eV. DD-RSH-CAM's share of exact exchange falls from 100% at short range to 17% at long range, which is the inverse of the crystal's electronic permittivity, and is half way between at 0.3 Å. Where a band edge is made of d levels whose shell isn't full, DD-RSH-CAM's gap can be far too wide: by 1 to 3 eV in the monoxides from MnO to NiO (Liu et al., 2020, J. Phys.: Condens. Matter 32, 015502). In our tests it is 0.7 eV too wide in TiO₂, whose shell is empty, and in LiCoO₂, whose cobalt has no moment, it is 6.5 eV where HSE06 gives 4.2.", "At each structure's end our DFT code searched for a lower electronic state, with the net spin free. The atoms were held in that search, so it can miss a state that is lower only once they have moved. For the states that count it found none more than 0.03 eV lower.", "With r²SCAN, VASP also relaxed the states that are stable or nearly so in a larger supercell, of 144 atoms whose images lie 12.2 Å apart, and corrected them likewise. That changed their energies by −0.01 eV at +1, −0.04 eV at 0 and −0.02 eV at −1. DD-RSH-CAM wasn't run in that cell, and its energies at those charges are given the same changes. Any other charge takes the change of the nearest one that was repeated.", "As the Fermi level rises through the gap, the defect's charge goes from +1 to −1. (+1/−1) lies 3.21 eV above the valence-band top and 1.45 eV below the conduction-band bottom. It takes more than one electron at once (negative U), and there the charge 0 lies 0.30 eV higher.", "Counting from the valence-band top, the study from r²SCAN's energies, in HSE06's gap of 3.6 eV, has (+1/−1) at 2.45 eV. That puts (+1/−1) 1.18 eV below HSE06's conduction-band bottom.", "At a charge of +1, it has 6 O at 2.04 Å, where Ti had 6 O at 1.94 to 1.96 Å. At a charge of −1, it has 6 O at 2.18 to 2.29 Å, where Ti had 6 O at 1.94 to 1.96 Å.", "The defect's own relaxation in DD-RSH-CAM gained 0.04 eV at +1, 0.03 eV at 0 and 0.05 eV at −1.", "The following capture's numbers are only for information, and aren't settled, since one of its two states isn't counted as stable. At a charge of −1 the defect can capture a hole from the valence-band top, which frees 2.91 eV. The atoms then move, by 1.5 amu^½ Å in mass-weighted distance, and give 0.95 eV to phonons, so the emission peaks at 1.95 eV. Of that relaxation, 0.28 eV is the correction for the cell's size, mostly for the ions' polarisation beyond it. The motion and its forces are only those within the cell. By the forces that set off that motion, the phonons' mean energy is 78 meV, and so the Huang–Rhys factor is 12. That makes the band 0.64 eV wide at half its height in the cold, and 0.68 eV at 300 K. The two states' parabolas cross 1.00 eV up, which is the classical barrier to capture without light. Any error in DD-RSH-CAM's gap passes into these energies. This capture is at the level (0/−1), 2.91 eV above the valence-band top and 1.75 eV below the conduction-band bottom. That isn't among the levels above, since the state at a charge of 0 misses being stable by 0.30 eV where it comes nearest. In that state, with one unpaired electron and 47% of the atoms' spin on one Bi and two O, it has 6 O at 2.11 to 2.17 Å, where Ti had 6 O at 1.94 to 1.96 Å."]}, "run_times": ["HSE06 single point, with a search for lower states, in our DFT code (72 atoms): 349 s on 8 vCPUs (AMD EPYC).", "HSE06 relaxation, with a search for lower states, in our DFT code (72 atoms): 170 s on 8 vCPUs (AMD EPYC).", "HSE06 band edges of the host in our DFT code (6 atoms): 8 s on 16 vCPUs (AMD EPYC).", "HSE06 relaxation of the host's own cell in our DFT code (6 atoms): 70 s on 8 vCPUs (Intel Xeon).", "HSE06 band edges of the host in our DFT code (6 atoms): 18 s on 8 vCPUs (AMD EPYC).", "HSE06 relaxation, with a search for lower states, in our DFT code, 3 runs (72 atoms): 15 to 23 s each on one H200.", "DD-RSH-CAM single point, with a search for lower states, in our DFT code (72 atoms): 396 s on 8 vCPUs (AMD EPYC).", "DD-RSH-CAM relaxation, with a search for lower states, in our DFT code (72 atoms): 197 s on 8 vCPUs (AMD EPYC).", "DD-RSH-CAM band edges of the host in our DFT code (6 atoms): 13 s on 16 vCPUs (AMD EPYC).", "DD-RSH-CAM relaxation of the host's own cell in our DFT code (6 atoms): 35 s on 8 vCPUs (AMD EPYC).", "DD-RSH-CAM band edges of the host in our DFT code (6 atoms): 32 s on 8 vCPUs (AMD EPYC).", "DD-RSH-CAM relaxation, with a search for lower states, in our DFT code, 3 runs (72 atoms): 24 to 37 s each on one H200.", "HSE06 single point, with a search for lower states, in our DFT code (72 atoms): 13 s on one H200.", "DD-RSH-CAM single point, with a search for lower states, in our DFT code (72 atoms): 22 s on one H200.", "HSE06 single point of a reference in our DFT code, 2 runs (2 atoms): 30 to 37 s each on 8 vCPUs (AMD EPYC).", "r²SCAN single point, with a search for lower states, in our DFT code, 3 runs (72 atoms): 30 to 47 s each on 8 vCPUs (AMD EPYC).", "r²SCAN single point of a reference in our DFT code, 2 runs (2 atoms): 5 to 6 s each on 8 vCPUs (AMD EPYC).", "G₀W₀ of the host in our DFT code (6 atoms): 8 s on 16 vCPUs (AMD EPYC).", "G₀W₀ of a doped supercell in our DFT code, 2 runs (72 atoms): 47 to 49 s each on 16 vCPUs (AMD EPYC)."]}